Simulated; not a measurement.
{"formula": "Sr4Fe3O10", "space_group": "I4/mmm", "property": "magnetic moments under pressure", "method": {"name": "r²SCAN+U (U = 2.5 eV on Fe), from cells of slightly less and more volume with the shape and atoms relaxed, at 0 K", "program": "dft", "known_error": "In our tests of r²SCAN on three strongly magnetic metals, the net moment's fall with pressure was within 12% of the measured one in two of them, but three times too small in YFe₂, and in 29 crystals whose d ln m/d ln V was 1 or more, another meta-GGA found no magnetic order in half, and typically differed by a factor of two in the rest."}, "notes": ["The remaining notes are on the crystal's structure and ground state.", "r²SCAN+U can choose the wrong magnetic order, or give one to a crystal that really has none."], "caution": "The crystal's structure or ground state is in some doubt; see the notes after the results.", "structure": {"cell": {"a": 3.854, "c": 27.803}, "sites": [["Sr", "4e", 0, 0, 0.2985], ["Sr", "4e", 0, 0, 0.4315], ["Fe", "2a", 0, 0, 0], ["Fe", "4e", 0, 0, 0.1395], ["O", "4c", 0, 0.5, 0], ["O", "4e", 0, 0, 0.0704], ["O", "4e", 0, 0, 0.2086], ["O", "8g", 0, 0.5, 0.1386]], "relaxed_in": "r²SCAN+U (U = 2.5 eV on Fe)", "starting_structure": "a calculated one from the Alexandria database"}, "values": {"log_moment_slope_with_log_volume": 0.22, "hydrostatic_bulk_modulus_GPa": 145}, "ground_state": {"method": "r²SCAN+U", "program": "dft", "energy_above_hull_meV_per_atom": 0, "magnetic_order": "ferromagnetic", "kind_of_order_is_decided_in_this_method": false}, "notes_on_the_results": {"notes": ["With 2% less and more volume (steps of 0.02 in ln V), and the shape and atoms relaxed, in the same magnetic order, the pressure changes by +3.04 and −2.75 GPa, which is a bulk modulus of 145 GPa. Each 1% of volume changes a by 0.33% and c by 0.33%.", "The integral of the spin density's size, which is 0.75 μB per atom, changes by −0.44% when squeezed and by +0.44% when stretched, so d ln m/d ln V is 0.22. The net moment doesn't change.", "The remaining notes are on the crystal's structure and ground state.", "The magnetic order is undecided, since the lowest states are too close to rank with confidence.", "The Fe ions lie on a symmetry axis and, by a rough count from the net moment, may have their d level partly filled, and no run started from a Jahn–Teller distortion that alternates from ion to ion. So r²SCAN+U could have missed a gap that needs such a distortion, or an order of the orbitals or charges.", "The crystal comes out as a metal with its U, which suits insulators: a U favours moments, and an order of charges or orbitals that would open a gap can be missed."]}, "run_times": {"this_property": ["r²SCAN+U relaxation in a fixed cell, 5 runs (17 atoms, 484 k-points, spin-polarised): from 27 s (2 steps) to 54 s (5 steps) on 16 vCPUs (AMD EPYC), summing to 3.5 min."]}}